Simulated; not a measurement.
{"formula": "SrWO4", "space_group": "I4_1/a", "property": "a structure, formation energy and energy above competing phases from up to four learned potentials", "method": {"name": "a look by learned potentials, starting from the crystal as relaxed in r²SCAN", "program": "UPET 0.3.1; MACE 0.3.16; ASE 3.30", "run_in": "the learned potential PET-MAD", "as_run": ["Learned potentials relaxed the crystal again, with its symmetry kept, so the structure and all values here come from their relaxations and not from DFT's. They give no moments and no gap. This is PET-MAD's structure."], "in_general": "Up to four learned potentials, and not DFT, relax the crystal, its elements and its likeliest competing phases: PET-MAD 1.6 and PET-OMATPES, which learned r²SCAN, and PET-OMat and MACE-MPA-0, which learned PBE. The first that suits it gives the values. None has dispersion or tells magnetic orders apart. For nine in ten dense, nonmagnetic crystals, volume was within 1% of r²SCAN's, and energy above competing phases within 25 meV per atom. ASE relaxes each structure, and our own scripts compare their energies. A gas is taken as a solid, with a fixed correction to r²SCAN's gas in the potentials that learned that functional."}, "notes": ["potential | learned from | space group | volume (Å³ per atom) | formation energy (eV per atom) | height above the lowest mixture (meV per atom)", "Fixed settings of the potentials' relaxations of a crystal and its competing phases, unless a run says otherwise: BFGS moves the atoms and the cell together, in steps of up to 0.15 Å, until the forces are under 0.003 eV/Å or ten energies in a row lie within 0.04 meV per atom. It stops after 300 steps, or fewer in a cell of over 20 atoms, and has then settled only if its energy moved by under 2 meV per atom in the last fifth of those steps."], "values": {"volume_in_a_learned_potential_at_its_own_relaxed_structure_in_Å³_per_atom": 14.63, "formation_energy_in_a_learned_potential_at_its_own_relaxed_structures_in_eV_per_atom": -2.902, "energy_above_competing_phases_in_a_learned_potential_at_its_own_relaxed_structures_in_meV_per_atom": -127}, "structure": {"origin_choice": 2, "cell": {"a": 5.431, "c": 11.93}, "sites": [["Sr", "4a", 0, 0.25, 0.125], ["W", "4b", 0, 0.25, 0.625], ["O", "16f", 0.1411, 0.015, 0.7076]], "relaxed_in": "r²SCAN", "starting_structure": "a calculated one from the Materials Project"}, "notes_on_the_results": {"notes": ["Learned potentials relaxed the crystal again, with its symmetry kept, so the structure and all values here come from their relaxations and not from DFT's. They give no moments and no gap. This is PET-MAD's structure.", "Relaxed SrWO₄: space group I4_1/a, 12 atoms in the primitive cell, 14.63 Å³ per atom, 6.35 g/cm³", "{\"group\": \"I4_1/a\", \"origin\": 2, \"cell\": {\"a\": 5.425, \"c\": 11.928}, \"sites\": [[\"Sr\", \"4a\", 0, 0.25, 0.125], [\"W\", \"4b\", 0, 0.25, 0.625], [\"O\", \"16f\", 0.1413, 0.0144, 0.7073]]}", "Neighbours: Sr has 8 O (4 at 2.58 and 4 at 2.61 Å) [SrO₈ triangular dodecahedron]. W has 4 O at 1.79 Å [WO₄ tetrahedron]. O has 1 W at 1.79 Å and 2 Sr at 2.58 and 2.61 Å. The shortest Sr–W distance is 3.84 Å.", "PET-MAD | r²SCAN | I4_1/a | 14.63 | −2.902 | −127", "PET-OMATPES | r²SCAN | I4_1/a | 14.74 | −2.836 | −110", "PET-OMat | PBE | I4_1/a | 15.33 | not given | not given", "MACE-MPA-0 | PBE | I4_1/a | 15.44 | not given | not given", "Each potential's energies are on its own scale. It relaxed the elements too, and the listed phases that were likeliest to compete: 10 compounds of other formulas. In PET-MAD the energy above these competing phases is −127 meV per atom, which is the height above the mixture.", "PET-OMat and MACE-MPA-0 learned the oxides and fluorides of W with a Hubbard U and the metal without, so those energies can't be compared. Given the above, the following numbers count as no result, and can be far off. PET-OMat gave a formation energy of −1.539 eV per atom and a height of −49 meV per atom above the lowest mixture. MACE-MPA-0 gave a formation energy of −1.489 eV per atom and a height of −71 meV per atom above the lowest mixture.", "In PET-MAD and PET-OMATPES, the lowest mixture is 71% Sr₇W₄O₁₉ (from the Materials Project, space group C2/m) and 29% WO₃ (from the Materials Project, space group Pbcn), by atoms. In PET-OMat, it is 71% Sr₇W₄O₁₉ (from the Materials Project, space group C2/m) and 29% WO₃ (from the Materials Project, space group Pm-3m, relaxed from P4/nmm), by atoms. In MACE-MPA-0, it is 71% Sr₇W₄O₁₉ (from the Materials Project, space group C2/m) and 29% WO₃ (from the Materials Project, space group P-1), by atoms.", "Relaxing the crystal took 10 steps in PET-MAD, 15 steps in PET-OMATPES (from PET-MAD's result), 10 steps in PET-OMat and 13 steps in MACE-MPA-0."]}, "run_times": {"this_calculation": ["The learned potentials MACE-MPA-0, PET-MAD, PET-OMat and PET-OMATPES, relaxation in each, 16 runs: from 16 s (1 atom) to 97 s (32 atoms) on 4 vCPUs (AMD EPYC), summing to 12 min."]}}